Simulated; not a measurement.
{"formula": "MoAl12", "space_group": "Im-3", "property": "lattice thermal conductivity", "of": {"temperature_K": 300}, "method": {"name": "the phonons' Boltzmann equation with three-phonon, four-phonon and isotope scattering but none by electrons, and wave-like tunnelling between branches, on forces from r²SCAN", "program": "The DFT code, phono3py 4.13 and FourPhonon 1.3, with our own scripts for the force constants", "known_error": "In our test on six metals, against the lattice's part in published calculations that have the electrons' scattering, three came within 15% and three were about 2 to 4 times too high, and four carbides and nitrides that we checked for their high values were 4 to 9 times too high."}, "notes": ["The conductivity is a mean over directions, for the perfect lattice as it is at 0 K, whether or not that survives to this temperature.", "The force constants were fitted to the forces in 60 randomly displaced supercells, without the long-range forces of Born charges, which need a gap.", "In r²SCAN the crystal has no gap, or one of under 0.1 eV. Heat that electrons carry, which is most of a good metal's, is left out, and so is their scattering of phonons. In our test, InAs, InSb and black phosphorus, whose calculated gaps are under 0.1 eV, came within 13% of their measured conductivities. Cu, TiC and θ-TaN came within 15% of the lattice's part in published calculations that have that scattering, but W was 4 times as high. Al was about 2 to 3.5 times as high as published even without it. TiN, HfN, TaC and NbC, which were checked for their high values, were 4 to 9 times as high as published lattice parts.", "The strongest bonds set the cubic forces' share, which says little of a loosely held atom.", "The carriers' medians are weighted by the heat that each mode carries, and that of the free path needn't be the product of the other two. These medians follow whichever modes still carry the heat, so more scattering can raise them.", "Branches are counted from the lowest at each wavevector.", "The phonons' mesh has 729 wavevectors, and a listed mode's share of the heat is that of all its equivalent wavevectors together. The modes nearest Γ also stand for the longer waves that the mesh misses, so their shares, and those of the lowest frequencies, depend on the mesh.", "Tunnelling between branches is in the conductivity, and is left out of the shares of the heat and of the medians. Tunnelling isn't calculated again for any figure in grains, with one isotope or without four-phonon scattering.", "The grains' walls are taken to scatter every phonon.", "The heat capacity and the diffusivity too are the vibrations' alone.", "The supercells' electrons are smeared by 0.2 eV, which weakens any anomaly that comes from the Fermi surface.", "Wavevectors q are in the reciprocal axes of the conventional cell."], "values": {"conductivity_W_per_m_K": 5.4, "isotopically_pure_conductivity_W_per_m_K": 5.4, "conductivity_in_100_nm_grains_W_per_m_K": 4.1, "lattice_thermal_diffusivity_mm2_per_s": 2.4, "isochoric_heat_capacity_MJ_per_m3_K": 2.25, "heat_carriers": {"median_free_path_nm": 18, "median_speed_km_per_s": 3.7, "median_lifetime_ps": 4.2, "percent_of_heat_capacity_that_carries_half_the_heat": 1.2}, "frequency_below_which_heat_is_carried_cm-1": {"50%": 92, "90%": 252}, "percent_of_heat_by_frequency_cm-1": {"0 to 50": 15, "50 to 100": 39, "100 to 150": 18, "150 to 200": 7, "200 to 250": 10, "250 to 300": 8, "over 300": 2}, "percent_of_heat_by_branch": {"1": 18, "2": 23, "3": 28, "4": 2, "5": 1, "6": 1, "7 to 39": 26}, "modes_that_carry_the_most_heat": [{"branch": 3, "at": "q = (1/9, 1/9, 0)", "equivalent_wavevectors": 12, "frequency_cm-1": 51, "speed_km_per_s": 7.1, "lifetime_ps": 18, "percent_of_heat": 10.3}, {"branch": 2, "at": "q = (1/9, 1/9, 0)", "equivalent_wavevectors": 12, "frequency_cm-1": 32, "speed_km_per_s": 4.4, "lifetime_ps": 32, "percent_of_heat": 7.1}, {"branch": 3, "at": "q = (2/9, 1/9, 1/9)", "equivalent_wavevectors": 24, "frequency_cm-1": 86, "speed_km_per_s": 6.6, "lifetime_ps": 7.3, "percent_of_heat": 5.3}, {"branch": 1, "at": "q = (1/9, 1/9, 0)", "equivalent_wavevectors": 12, "frequency_cm-1": 30, "speed_km_per_s": 4.2, "lifetime_ps": 24, "percent_of_heat": 4.8}, {"branch": 2, "at": "q = (2/9, 1/9, 1/9)", "equivalent_wavevectors": 24, "frequency_cm-1": 52, "speed_km_per_s": 4.0, "lifetime_ps": 10, "percent_of_heat": 2.7}, {"branch": 1, "at": "q = (2/9, 1/9, 1/9)", "equivalent_wavevectors": 24, "frequency_cm-1": 51, "speed_km_per_s": 3.9, "lifetime_ps": 9.3, "percent_of_heat": 2.4}, {"branch": 3, "at": "q = (2/9, 2/9, 0)", "equivalent_wavevectors": 12, "frequency_cm-1": 98, "speed_km_per_s": 6.4, "lifetime_ps": 6.1, "percent_of_heat": 1.9}, {"branch": 3, "at": "q = (2/9, 0, 0)", "equivalent_wavevectors": 6, "frequency_cm-1": 70, "speed_km_per_s": 6.8, "lifetime_ps": 8.0, "percent_of_heat": 1.8}], "heat_capacity_weighted_anharmonic_linewidth_percent_of_frequency": 1.4, "cubic_forces_at_classical_thermal_displacements_percent_of_harmonic": 18, "four_phonon_percent_of_heat_carrying_phonons_scattering": 7, "tunnelling_percent_of_conductivity": 9}, "structure": {"cell": {"a": 7.536}, "sites": [["Mo", "2a", 0, 0, 0], ["Al", "24g", 0, 0.1867, 0.3073]], "relaxed_in": "r²SCAN", "starting_structure": "a calculated one from the Materials Project"}, "ground_state": {"method": "r²SCAN", "program": "dft", "energy_above_hull_meV_per_atom": 15, "magnetic_order": "none"}, "notes_on_the_results": {"notes": ["The conductivity would be 7% higher without four-phonon scattering, and 1% higher in the relaxation-time approximation.", "Our own correction for the longest sound waves, which phono3py's mesh samples poorly, gives 11% of the conductivity.", "A separate calculation of its harmonic spectrum, by frozen waves, found no imaginary mode at its own wavevectors."]}, "run_times": {"this_property": ["Drawing of randomly displaced supercells: 1 s on 4 vCPUs (Intel Xeon).", "r²SCAN single point, 64 runs: from 10 s (39 atoms, 36 k-points) to 2.3 min (65 atoms, 72 k-points) on 16 vCPUs, summing to 26 min.", "phono3py and FourPhonon, phonon Boltzmann transport with three-phonon scattering and randomly sampled four-phonon processes, after a fit of force constants to given forces (13 atoms, 729 three-phonon q-points): 1.8 min on 16 vCPUs (AMD EPYC).", "Together these used 7.3 vCPU-hours."]}}